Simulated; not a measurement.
{"step": "SiH3N(C(CH3)(NCH(CH3)2))(CH(CH3)2)* → SiH2N(C(CH3)(NCH(CH3)2))(CH(CH3)2)* + H*", "face": "Cu(111)", "about": "Part of a network of reactions for the thermal atomic layer deposition of Cu on itself. The slab was cut from the crystal at rev-vdW-DF2's lattice (a = 3.608 Å), and is 6.2 Å thick, with its lowest 50% of atoms held. In rev-vdW-DF2's tests of this slab with Cl, CO and an adatom, a finer k-mesh than the energies' moved an energy of adsorption by up to 0.02 eV (1.4%), a wider cell (where the site was the same) by 0.03 eV (2.2%), and more held layers by 0.04 eV (3.0%), where the percentages are of those energies' mean size.", "method": "Plane-wave PAW DFT in our DFT code. rev-vdW-DF2 made the structures and vibrations, from starts that learned potentials proposed, and r²SCAN+rVV10, optB88-vdW and RPBE are single points on those structures. optB88-vdW is close kin to rev-vdW-DF2, so their agreement shows little, and RPBE has no dispersion, so it binds large fragments too weakly. A star marks what is adsorbed. Each fragment is alone in its cell on a clean face, where a film that grows is crowded and rough. Energies are electronic, with no zero-point energy unless they say so. The slab is Cu100, with its lowest 50 atoms held, in a cell of 1.41 nm² by 25 Å, with a dipole correction. Its k-mesh is 2×2 shifted for structures and 3×3 shifted for energies, which are extrapolated from a Gaussian smearing of 0.2 eV. Each energy had a search for lower electronic states. rev-vdW-DF2's also tested for a magnet, and the other methods have spin only where it found one. Wavenumbers are with the slab held still, so by the reduced mass the stretch of a bond to one of its atoms is too low, by up to about half where that atom is much the lighter. Reactants and products are each at their lowest found, and apart, from runs that aren't among those timed here. For a metal complex that any cycle doses, a whole silane, H2, O2, O3 and N2O, that is only among the forms in which it lands from the gas. Free molecules and solids were relaxed in rev-vdW-DF2 too, in cells and meshes of their own, and each method has one cutoff for them and the slab. Atoms count as bonded within 1.22 times the sum of their covalent radii plus 0.1 Å, and hollows of different stacking aren't told apart.", "search": "The learned potential PET-MAD began 18 scans and 40 guesses with the bonds half made, and refined the lowest, which it also tried at 24 other places. Another learned potential climbed from 32 copies of the lowest tops. DFT tried 3 of the lowest paths, and a lower one may exist. Moves between sites and conformers are taken to be faster than the step. One calculator jumped between all these structures, which is the likely cause of any warning on its trajectory's energy.", "known_errors": ["Against 15 barriers of small molecules on Ru, Rh, Ir and NiAl, derived from measurements (three are those of functionals that match molecular beams, one of them RPBE), the mean absolute error was 0.41 eV (46% of the mean size) in rev-vdW-DF2, 0.50 (55%) in r²SCAN+rVV10, 0.35 (39%) in optB88-vdW and 0.16 (18%) in RPBE. On average rev-vdW-DF2 put the 7 from the gas 0.56 eV (77%) too low, the 5 splittings on the surface 0.29 eV (31%) too low and the 3 recombinations 0.28 eV (22%) too high. In rev-vdW-DF2, 29 differences between them of over 0.2 eV (0.87 on average) were 58% off, and 86% had the right sign. So rev-vdW-DF2 missed our pass mark (0.2 eV and 25%, with differences under 50% off and 85% right in sign). RPBE met it. Trends between faces are barely tested. No measured case had a halogen, a precursor or a large ligand, or was on Mo or a silicide.", "A random 162 steps were searched again on PET-MAD alone, about three times as hard and from another seed. In rev-vdW-DF2 its top was over 0.1 eV lower (about 14% of a typical barrier) in 24, and that much higher in 11. Only 10 of the lower ones were converged saddles that lead to the products, and those were at most 0.5 eV lower.", "As a test of the program alone, VASP made r²SCAN+rVV10 single points on the same structures for 1099 steps of smaller fragments without spin. Its barriers differed from our DFT code's by a mean 0.004 eV (0.6% of their mean size), and by at most 0.03."], "outcome": "The top is a saddle that was converged on DFT's forces, with a negative curvature along its mode. DFT relaxations from its two sides gave the structures before and after it. Those could stop at 0.05 eV/Å, so either may be a shelf and no true minimum.", "top_above_the_reactants_eV": {"rev-vdW-DF2": 0.04, "r²SCAN+rVV10": 0.03, "optB88-vdW": 0.06, "RPBE": 0.07, "range": "0.04 eV, of values near zero (0.03 eV without RPBE)"}, "top_above_the_free_molecule_eV": {"rev-vdW-DF2": -0.86, "r²SCAN+rVV10": -1.5, "optB88-vdW": -0.83, "RPBE": 1.37, "range": "2.87 eV, 252% of their mean size (0.67 eV without RPBE)", "signs": "differ, but only by RPBE's"}, "reaction_energy_eV": {"rev-vdW-DF2": -0.54, "r²SCAN+rVV10": -0.5, "optB88-vdW": -0.59, "RPBE": -0.76, "range": "0.26 eV, 44% of their mean size (0.09 eV without RPBE)", "signs": "agree"}, "rates": {"about": "By transition-state theory, at kT/h over the highest in free energy of the top and the two sides, with no tunnelling, diffusion or count of equivalent paths. Where two fragments meet, a constant is per site, and is to be multiplied by both coverages. The adsorbate's atoms vibrate harmonically on a rigid slab, with imaginary modes and those under 50 cm⁻¹ raised to that, which understates the entropy of what is loosely bound.", "°C": [200, 300, 400], "forward": {"rev-vdW-DF2_zero_point_change_to_the_top_eV": -0.07, "rev-vdW-DF2_prefactor_over_the_top_at_300_°C_per_s": "9.6e+12", "log10_rate_constant_per_s": {"rev-vdW-DF2": [13.0, 13.1, 13.1], "r²SCAN+rVV10": [13.0, 13.1, 13.1], "optB88-vdW": [13.0, 13.0, 13.1], "RPBE": [12.9, 12.9, 13.0], "range": [0.1, 0.2, 0.1], "range_without_RPBE": [0.0, 0.1, 0.0]}}, "backward": {"rev-vdW-DF2_zero_point_change_to_the_top_eV": -0.05, "rev-vdW-DF2_prefactor_over_the_top_at_300_°C_per_s": "3.8e+12", "log10_rate_constant_per_s": {"rev-vdW-DF2": [6.7, 7.8, 8.6], "r²SCAN+rVV10": [7.2, 8.2, 8.9], "optB88-vdW": [6.1, 7.3, 8.1], "RPBE": [4.3, 5.7, 6.8], "range": [2.9, 2.5, 2.1], "range_without_RPBE": [1.1, 0.9, 0.8]}}, "from_the_gas": {"about": "Of an ideal gas that is trapped at every collision, and then either leaves or takes this step, on 15 sites a nm².", "collisions_per_site_and_s_at_10_Pa": [6200.0, 5600.0, 5200.0], "log10_chance_per_collision": {"rev-vdW-DF2": [0.0, 0.0, -0.1], "r²SCAN+rVV10": [0.0, 0.0, 0.0], "optB88-vdW": [0.0, 0.0, -0.1], "RPBE": [-20.3, -17.8, -16.0], "range": [20.3, 17.8, 16.0], "range_without_RPBE": [0.0, 0.0, 0.1]}}}, "in_rev-vdW-DF2": {"apart": {"SiH3N(C(CH3)(NCH(CH3)2))(CH(CH3)2)*": "N to 1 Cu; Si to 3 Cu; H to 1 Cu (×2)", "SiH2N(C(CH3)(NCH(CH3)2))(CH(CH3)2)*": "N to 1 Cu; Si to 3 Cu", "H*": "H to 3 Cu"}, "along_the_path": {"before": {"eV_against_the_top_on_the_structures_mesh": -0.05, "parting_Si18–H19_Å": 1.64, "bonded": "N to 1 Cu; Si to 3 Cu; H to 1 Cu (×2)"}, "top": {"eV_against_the_top_on_the_structures_mesh": 0.0, "parting_Si18–H19_Å": 1.93, "bonded": "N to 1 Cu; Si to 3 Cu; H to 1 Cu (×2)"}, "after": {"eV_against_the_top_on_the_structures_mesh": -0.35, "parting_Si18–H19_Å": 2.9, "bonded": "N to 1 Cu; Si to 3 Cu; H to 3 Cu"}}, "at_the_top": {"bonds_to_the_slab_Å": {"N6–Cu(s)": [2.08], "Si18–Cu(s)": [2.28, 2.35, 2.75], "H19–Cu(s)": [1.6], "H21–Cu(s)": [1.73]}, "own_bonds_Å": {"C1–C5": 1.51, "C5–N6": 1.29, "N6–C7": 1.49, "C7–C9": 1.53, "C7–C13": 1.53, "C5–N17": 1.42, "N17–Si18": 1.82, "Si18–H20": 1.5, "Si18–H21": 1.61, "N17–C22": 1.51, "C22–C24": 1.52, "C22–C28": 1.53}, "bader_charge_e": -0.13, "bader_charges_e": {"C1": 0.02, "C5": 0.97, "N6": -1.1, "C7": 0.3, "C9": 0.02, "C13": 0.02, "N17": -1.35, "Si18": 2.04, "C22": 0.29, "C24": 0.01, "C28": 0.01}, "work_function_eV": {"clean": 5.04, "with_it": 3.73}, "d_band_centre_of_the_bonded_atoms_when_clean_eV": -2.45, "largest_move_of_a_slab_atom_Å": 0.22, "wavenumbers_cm-1": "555i 45 56 59 68 72 108 113 132 148 158 177 183 197 209 236 246 265 286 298 323 353 368 396 412 432 464 534 545 573 593 687 710 756 768 816 857 894 902 907 928 934 965 993 1017 1088 1107 1111 1121 1124 1149 1151 1197 1288 1293 1321 1344 1346 1349 1357 1371 1373 1412 1420 1422 1429 1436 1441 1442 1444 1448 1450 1460 1520 1573 2095 2733 2805 2913 2932 2934 2947 2953 2986 2995 2996 3007 3011 3013 3022 3022 3046 3119", "structure_Å": "C1 0.00 0.00 4.56; H2 1.03 0.27 4.84; H3 -0.68 0.74 4.98; H4 -0.21 -0.97 5.03; C5 -0.08 -0.09 3.06; N6 -0.73 0.73 2.30; C7 -1.52 1.86 2.85; H8 -1.90 2.37 1.94; C9 -0.69 2.94 3.56; H10 0.18 3.21 2.94; H11 -1.31 3.84 3.67; H12 -0.33 2.65 4.55; C13 -2.79 1.41 3.58; H14 -3.35 0.70 2.95; H15 -2.60 0.94 4.56; H16 -3.44 2.29 3.74; N17 0.74 -1.09 2.46; Si18 2.35 -0.45 1.91; H19 2.96 -2.20 1.37; H20 3.28 -0.33 3.08; H21 1.90 1.09 1.77; C22 0.70 -2.49 3.03; H23 1.06 -3.10 2.18; C24 -0.73 -2.95 3.30; H25 -1.38 -2.73 2.44; H26 -0.73 -4.04 3.44; H27 -1.18 -2.50 4.20; C28 1.66 -2.79 4.19; H29 1.68 -3.87 4.34; H30 1.36 -2.32 5.14; H31 2.68 -2.46 3.95; Cu(s) -0.72 0.83 0.22; Cu(s) 0.52 -1.36 0.06; Cu(s) 3.17 -1.39 0.00; Cu(s) 1.91 0.93 0.05"}}, "notes": ["Whatever has over nine atoms other than H is in a wider cell than the rest. Each energy is taken against its own cell's clean slab.", "In RPBE the reactant lies above the free molecule at this structure, so that method's rates here mean little."], "run_times": ["a search for a fragment's poses with the learned potential PET-MAD (131 atoms): 4,532 s on 16 vCPUs (Intel Xeon).", "a search for a step's saddles with the learned potential PET-MAD (131 atoms): 1,336 s on 16 vCPUs (Intel Xeon).", "rev-vdW-DF2 search for a saddle and its ends in our DFT code, with the learned potential PET-MAD choosing the steps (131 atoms): 1,758 s on 16 vCPUs (AMD EPYC).", "rev-vdW-DF2 relaxation of a slab in our DFT code (100 atoms): 52 s on 16 vCPUs (AMD EPYC).", "rev-vdW-DF2 single point on a slab in our DFT code, with a search for lower electronic states, 3 runs (100 to 131 atoms): 39 to 1,029 s each on 16 vCPUs (AMD EPYC, Intel Xeon).", "r²SCAN+rVV10 single point on a slab in our DFT code, with a search for lower electronic states, 2 runs (100 to 131 atoms): 264 to 432 s each on 16 vCPUs (AMD EPYC).", "optB88-vdW single point on a slab in our DFT code, with a search for lower electronic states, 2 runs (100 to 131 atoms): 194 to 340 s each on 16 vCPUs (Intel Xeon).", "RPBE single point on a slab in our DFT code, with a search for lower electronic states, 2 runs (100 to 131 atoms): 115 to 118 s each on 16 vCPUs (AMD EPYC, Intel Xeon).", "searches for saddles and their ends with a learned potential, and not DFT (131 atoms): 22 s on one shared H100.", "rev-vdW-DF2 force constants of an adsorbate by finite differences in our DFT code, 6 runs (131 atoms): 1,323 to 3,152 s each on 16 vCPUs (AMD EPYC, Intel Xeon)."]}